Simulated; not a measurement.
{"formula": "Pd3Se", "space_group": "Cmcm", "property": "optical response and colour of a metal", "method": {"name": "r²SCAN", "program": "dft", "known_error": "In our tests on 21 metals, its reflectance near 633 nm missed the measured one by 4 percentage points in the median, but by 19 to 28 in copper, TiN and AuAl₂, and in an earlier test by 38 in VN."}, "notes": ["The spectrum is that of independent particles, without local fields or spin–orbit coupling. The free electrons' damping isn't calculated, but taken as 0.1 eV. The transitions between bands are smeared by 0.1 eV, and their lifetimes, which would smooth peaks and dips, are left out.", "A reflectance is a flat surface's at normal incidence, and the colour is that of its mirror reflection in daylight. They and ε are means over polarisations. The film is free-standing and has that mean ε, and the sunlight is AM1.5G. The sphere is far smaller than the wavelength, and a value for a range is a mean over photon energy.", "The lowest plasmon is taken as the first energy at which ε₁ rises through zero with an ε₂ under 2, or under 5 if that zero is sharp."], "caution": "The crystal's structure or ground state is in some doubt; see the notes after the results.", "values": {"unscreened_plasma_energy_of_free_electrons_eV": 3.59, "least_unscreened_plasma_energy_over_polarisations_eV": 3.42, "polarisation_of_plasmon_and_onset": "none, as they are those of the mean ε", "lowest_plasmon_eV": null, "interband_onset_eV": null, "reflectance_percent": {"450 nm": 53, "550 nm": 57, "633 nm": 55, "650 nm": 55}, "permittivity_at_633_nm": {"ε1": -1.2, "ε2": 20}, "interband_ε2": {"0.5 eV": 84, "0.75 eV": 47, "1 eV": 39, "1.25 eV": 30, "1.5 eV": 22, "2 eV": 20, "3 eV": 12, "5 eV": 5.9}, "plasmonic_quality_−ε1/ε2_at_633_nm": 0.06, "colour_CIELAB": {"L*": 80, "a*": -2, "b*": 3, "C*": 4}, "sunlight_absorbed_by_an_opaque_piece_percent": 40, "daylight_through_a_10_nm_film_percent": 23, "width_of_hyperbolic_range_eV": 0.0, "absorption_of_a_small_sphere_in_water_um2_per_um3": {"400 to 700 nm": 17, "700 to 1350 nm": 5.5}, "mean_interband_ε2_from_800_to_2500_nm": 41}, "structure": {"cell": {"a": 3.399, "b": 10.099, "c": 7.45}, "sites": [["Pd", "4c", 0, 0.0463, 0.25], ["Pd", "8f", 0, 0.3681, 0.0577], ["Se", "4c", 0, 0.7328, 0.25]], "relaxed_in": "r²SCAN", "starting_structure": "a calculated one from the Alexandria database"}, "ground_state": {"method": "r²SCAN", "program": "dft", "energy_above_hull_meV_per_atom": 71, "magnetic_order": "none"}, "notes_on_the_results": {"notes": ["The free electrons' plasma energy is 3.59 eV (3.6 along a, 3.8 along b and 3.4 along c). The mean ε₁ first rises through zero at 5.59 eV, but with an ε₂ of 4.6 that is too damped to count as a plasmon. With such a loss a zero counts only if its width is under a fifth of its energy, and this one's width is 3.39 eV. The mean ε has no plasmon up to 24 eV.", "The mean ε₂ of the transitions between bands is already over 1 at 0.3 eV, the lowest energy that is looked at, so no onset is given.", "At 633 nm, by axis, ε is −2.6 + 20i along a, −1.3 + 21i along b and 0.20 + 21i along c. Depending on the polarisation, it reflects 56% along a, 55% along b and 54% along c, a contrast of 2 points.", "The absorption of a small sphere of it in water has no strong, clear peak between 0.5 and 5 eV, but rises to 72 μm² per μm³ by 5 eV. The sphere's plasmon needs ε₁ near −3.5 and a small ε₂.", "From 4.68 eV to 5.79 eV, ε₁ is negative for one polarisation and positive for another, and that is the widest of several such stretches. But to count as hyperbolic it has to be larger in size than ε₂ in both, and no such range is 0.05 eV wide. Within that stretch it comes nearest at 5.54 eV, where ε is 0.78 + 5.4i along a, −0.56 + 3.9i along b and −0.61 + 4.7i along c.", "The remaining notes are on the crystal's structure and ground state.", "Another structure of this formula, one built by analogy with a form of Pd₃S, in space group Cmcm too but with its atoms arranged differently, lies 51 meV per atom below the crystal."]}, "run_times": {"this_property": ["r²SCAN single point with independent-particle optics (8 atoms, 432 k-points, 216-point k-mesh for the optics, 141 bands, k·p interpolation between the k-points): 1.9 min on 4 vCPUs (AMD EPYC)."]}}